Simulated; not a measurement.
{"formula": "Ba5Y8Mn4O21", "space_group": "I4/m", "property": "electronic permittivity and Born charges", "method": {"name": "HSE06 perturbation theory, with the ions held, on the structure from r²SCAN+U (U = 1.7 eV on Mn), in its magnetic order and averaged over that order's domains", "program": "dft", "known_error": "In our tests of HSE06 on 15 magnetic insulators, beside four in which it gave no value or didn't finish, the electronic permittivity was typically 6% from the measured one, and no crystal's mean error was much over 10%, except in two compounds of Eu, whose values were 20 and 51% too high."}, "notes": ["The indices and the reflectance, at normal incidence, hold well below the gap and above the vibrations, and the polarisability is by Clausius and Mossotti's relation. A single permittivity is a mean over directions, and the single index and the reflectance follow from the mean electronic permittivity. The principal indices are listed lowest first, and the birefringence is their spread.", "Tensors have x along a and y in the plane of a and b, and a Born tensor is that of the atom at its site's listed position, with a row for each direction of the field. An element's sites are numbered in the structure's order.", "The structure's stability wasn't tested in HSE06.", "The remaining notes are on the crystal's structure and ground state.", "In our tests on oxides of divalent Mn or Ni, the gap in r²SCAN with a U was mostly too narrow, by up to 1.8 eV.", "r²SCAN+U can choose the wrong magnetic order, or give one to a crystal that really has none."], "caution": "The crystal's structure or ground state is in some doubt; see the notes after the results.", "structure": {"cell": {"a": 13.876, "c": 5.751}, "sites": [["Ba", "2a", 0, 0, 0], ["Ba", "8h", 0.139, 0.4657, 0], ["Y", "8h", 0.1696, 0.7519, 0], ["Y", "8h", 0.3582, 0.5889, 0], ["Mn", "8h", 0.0402, 0.2492, 0], ["O", "2b", 0, 0, 0.5], ["O", "8h", 0.038, 0.6269, 0], ["O", "16i", 0.0485, 0.8222, 0.2511], ["O", "16i", 0.1489, 0.2574, 0.2507]], "relaxed_in": "r²SCAN+U (U = 1.7 eV on Mn)", "starting_structure": "a calculated one from the Materials Project"}, "values": {"electronic_permittivity": 4.04, "refractive_index": 2.01, "principal_refractive_indices": [1.997, 2.017, 2.017], "birefringence": 0.019, "reflectance_below_the_gap": 0.113, "electronic_polarisability_Å3_per_formula_unit": 66.5, "electronic_permittivity_tensor": [[4.07, 0, 0], [0, 4.07, 0], [0, 0, 3.99]], "born_charges_e": [{"site": "Ba1", "mean": 2.74, "tensor": [[2.64, -0.08, 0], [0.08, 2.64, 0], [0, 0, 2.93]]}, {"site": "Ba2", "mean": 2.75, "tensor": [[2.74, -0.03, 0], [0.04, 2.82, 0], [0, 0, 2.69]]}, {"site": "Y1", "mean": 3.73, "tensor": [[3.76, -0.18, 0], [-0.27, 3.77, 0], [0, 0, 3.67]]}, {"site": "Y2", "mean": 3.67, "tensor": [[3.82, 0.07, 0], [0, 3.48, 0], [0, 0, 3.7]]}, {"site": "Mn", "mean": 2.04, "tensor": [[2.25, 0.15, 0], [0.11, 1.56, 0], [0, 0, 2.31]]}, {"site": "O1", "mean": -2.54, "tensor": [[-2.81, -0.04, 0], [0.04, -2.81, 0], [0, 0, -2.0]]}, {"site": "O2", "mean": -2.47, "tensor": [[-2.52, 0.24, 0], [0.2, -2.83, 0], [0, 0, -2.08]]}, {"site": "O3", "mean": -2.47, "tensor": [[-2.53, -0.19, 0.03], [-0.08, -2.23, -0.42], [0.02, -0.49, -2.64]]}, {"site": "O4", "mean": -2.41, "tensor": [[-2.47, -0.26, -0.17], [-0.32, -2.15, -0.14], [-0.21, -0.17, -2.62]]}]}, "ground_state": {"method": "r²SCAN+U", "program": "dft", "energy_above_hull_meV_per_atom": 0, "magnetic_order": "antiferromagnetic"}, "notes_on_the_results": {"notes": ["The remaining notes are on the crystal's structure and ground state.", "In rougher runs, whose k-points may differ, another magnetic order lies only 2.0 meV per Mn above the one that is given, and has a gap in r²SCAN+U that is about 0.3 eV narrower."]}, "run_times": {"this_property": ["HSE06 single point (76 atoms, 6 k-points, spin-polarised): 3.5 min on 16 vCPUs (AMD EPYC).", "HSE06 DFPT permittivity and Born charges with their ground state (76 atoms, 6 k-points, further k-points of its own for the field's response, spin-polarised): 35 min on 32 vCPUs (AMD EPYC).", "Together these used 20 vCPU-hours."]}}